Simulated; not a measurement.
{"formula": "ZrPd6Zn", "space_group": "P4/mmm", "property": "relaxed structure and formation energy", "method": {"name": "r²SCAN", "program": "dft", "known_error": "On alloys and other crystals with few anions or none in our tests, it missed measured formation enthalpies by 0.05 eV per atom and volumes by 1.5% on average. Its competing phases and elements may have used any of our builds. Put on one zero, their energies agreed within 0.13 meV per atom in nine of ten, but about one magnetic run in fifty ended in another state."}, "notes": ["A learned potential took the relaxation's first steps, and DFT finished it. No distortion of lower symmetry was looked for, except any that an order of spins or orbitals brings, so the crystal may be unstable against one.", "The hull is built from a list of measured and predicted phases of these elements, in the same method. Most of those were relaxed by a learned potential and then loosely by DFT, which in a few left the potential's cell as it was.", "In our tests the cohesive energies of 22 transition metals missed by 0.4 eV per atom on average, and a compound carries its elements' errors in proportion.", "The states at the Fermi level are averaged over about 0.1 eV.", "A label such as Pd1 counts that element's sites, in the structure's order.", "The formation energy is relative to ω-Zr (lower in r²SCAN than its usual form), fcc Pd (ferromagnetic in r²SCAN, unlike the real metal; the moments lower that metal by about 10 meV per Pd atom) and hcp Zn."], "structure": {"cell": {"a": 3.963, "c": 7.79}, "sites": [["Zr", "1a", 0, 0, 0], ["Pd", "1c", 0.5, 0.5, 0], ["Pd", "1d", 0.5, 0.5, 0.5], ["Pd", "4i", 0, 0.5, 0.2556], ["Zn", "1b", 0, 0, 0.5]], "relaxed_in": "r²SCAN", "before_relaxation": {"source": "a guess, made by putting other elements into a known structure and scaling its cell", "space_group": "P4/mmm", "cell": {"a": 3.966, "c": 8.028}, "sites": [["Zr", "1a", 0, 0, 0], ["Pd", "1c", 0.5, 0.5, 0], ["Pd", "1d", 0.5, 0.5, 0.5], ["Pd", "4i", 0, 0.5, 0.2427], ["Zn", "1b", 0, 0, 0.5]]}}, "values": {"formation_energy_eV_per_atom": -0.616, "energy_above_hull_meV_per_atom": 9, "cohesive_energy_eV_per_atom": 4.59, "band_gap_eV": 0.0, "states_at_fermi_level_per_eV_per_atom": 0.68, "unenhanced_sommerfeld_coefficient_mJ_per_K2_per_mol_of_atoms": 1.6, "density_g_per_cm3": 10.79, "volume_Å3_per_atom": 15.29, "magnetic_order": "none", "dimensions_of_bonding": 3, "is_polar": false, "nearest_neighbours_Å": {"Pd–Pd": 2.75, "Pd–Zn": 2.75, "Zr–Pd": 2.8}, "neighbours": {"Zr": "12 Pd (4 at 2.80 and 8 at 2.81 Å) [cuboctahedron]", "Pd1": "4 Zr at 2.80 Å and 8 Pd at 2.81 Å [cuboctahedron]", "Pd2": "8 Pd at 2.75 Å and 4 Zn at 2.80 Å [cuboctahedron]", "Pd3": "8 Pd (2 at 2.75, 4 at 2.80 and 2 at 2.81 Å), 2 Zn at 2.75 Å and 2 Zr at 2.81 Å [cuboctahedron]", "Zn": "12 Pd (8 at 2.75 and 4 at 2.80 Å) [cuboctahedron]"}, "shortest_distances_of_other_pairs_Å": {"Zr–Zn": 3.9, "Zr–Zr": 3.96, "Zn–Zn": 3.96}, "lowest_mixture_of_other_formulas": [{"formula": "Zr3Pd12Zn", "space_group": "P4/mmm", "share_of_atoms": 0.4, "formation_energy_eV_per_atom": -0.741, "structure_is_from": "Alexandria"}, {"formula": "Pd2Zn", "space_group": "Pnma", "share_of_atoms": 0.3, "formation_energy_eV_per_atom": -0.48, "structure_is_from": "the Materials Project"}, {"formula": "ZrPd5", "space_group": "Cmmm", "share_of_atoms": 0.3, "formation_energy_eV_per_atom": -0.617, "structure_is_by_analogy": true}], "energy_above_that_mixture_meV_per_atom": 9}, "notes_on_the_results": {"notes": ["No lower state came from starting with parallel or opposed spins."]}, "run_times": {"relaxation_and_ground_state": ["The learned potential PET-MAD, first guess at the structure, which DFT may not use (8 atoms): 9 s on 4 vCPUs (AMD EPYC).", "r²SCAN single point, 12 runs: from 7 s (8 atoms, 64 k-points, spin-polarised) to 33 s (16 atoms, 196 k-points, spin-polarised, light settings) on 4 vCPUs, summing to 2.8 min.", "r²SCAN single point (16 atoms, 192 k-points, spin-polarised, light settings): 19 s on 16 vCPUs (AMD EPYC).", "r²SCAN relaxation (8 atoms, 294 k-points, 5 steps): 13 s on 4 vCPUs (Intel Xeon).", "r²SCAN single point with band energies (8 atoms, 384 k-points, bands at 186 k-points): 13 s on 4 vCPUs (AMD EPYC).", "Together these used 18 vCPU-minutes."]}}